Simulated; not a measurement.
{"formula": "HfTi2NiRh2Al3", "space_group": "Amm2", "property": "Bader charges", "method": {"name": "r²SCAN, with Bader's analysis of the density", "program": "our DFT code", "known_error": "In our tests on over 100 crystals, our DFT code's and VASP's mean charges of an element differed by 0.01 e in the median, and by about 0.3 e at most, in perchlorates, where our DFT code's match a calculation with all the electrons."}, "notes": ["Sites are numbered by element in the order of the structure's list, and are given only where an element's atoms differ by 0.05 e or more.", "A Bader charge is not an oxidation state: in a salt it's usually smaller, and in an alloy it also counts how the atoms share the space.", "Our own script averages the atoms' charges, and gives any maximum of the density on a bond between two like atoms of a non-metal or metalloid to those atoms.", "Electrons between the atoms, as in an electride, count as an atom's unless the density has a maximum there.", "The values leave out spin–orbit coupling."], "structure": {"cell": {"a": 3.106, "b": 12.426, "c": 7.098}, "sites": [["Hf", "2a", 0, 0, 0], ["Ti", "4d", 0, 0.1962, 0.4064], ["Ni", "2a", 0, 0, 0.6085], ["Rh", "4e", 0.5, 0.1696, 0.1076], ["Al", "2b", 0.5, 0, 0.3524], ["Al", "4e", 0.5, 0.133, 0.7305]], "relaxed_in": "r²SCAN", "starting_structure": "a calculated one from the Open Quantum Materials Database"}, "values": {"mean_charges_e": {"Hf": 1.52, "Ti": 1.41, "Ni": -3.06, "Rh": -2.56, "Al": 1.28}, "charges_of_unlike_sites_e": {"Al1": 1.23, "Al2": 1.3}, "mean_basin_volumes_Å3": {"Hf": 13.5, "Ti": 10.4, "Ni": 24.1, "Rh": 25.2, "Al": 9.4}}, "ground_state": {"method": "r²SCAN", "program": "our DFT code", "energy_above_hull_meV_per_atom": 47, "magnetic_order": "none"}, "run_times": {"this_property": ["Our DFT code, r²SCAN single point with Bader charges (9 atoms, 660 k-points): 63 s on 4 vCPUs (AMD EPYC)."]}}